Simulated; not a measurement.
{"formula": "LaMnNiGe2", "space_group": "I-4m2", "property": "surface energy and work function", "of": {"face": "(0 0 1)", "termination": "half a plane of La, with Ge at 1.31 Å beneath it as cut"}, "method": {"name": "r²SCAN on a slab", "program": "dft", "known_error": "In our r²SCAN tests on four faces of Fe and Ni, work functions were 0.25 to 1.0 eV too low, and Fe's mean surface energy matched measurement; other magnets' are untested."}, "notes": ["The slab was started in the crystal's magnetic order, and no other was tried at the face.", "The surface stress is rough: in our test on one face of a metal, it went from 0.8 to 1.9 N/m with the mesh and the thickness.", "The moments are sizes, for each element's outermost atoms, however deep those lie. Each is within a sphere whose radius is about 0.4 of its atom's shortest bond, so a change in that bond at the face changes the value by that alone.", "The cut leaves half of one plane on each side, and a face that ends in a whole plane can have very different values.", "The cut breaks 22.6 La–Ge (3.25 Å), 11.3 La–Mn (3.34 Å), 11.3 La–Ni (3.34 Å) and 5.7 Ge–Ge (2.61 Å) bonds per nm², for the two new faces together.", "The slab is bare and stoichiometric. A learned potential (PET-OMat) chose its cut and starting positions, from which r²SCAN relaxed it. A reconstruction may have been missed, and no other thickness was tried.", "The remaining notes are on the crystal's structure and ground state.", "r²SCAN can give a metal moments that are too large, or that the real one lacks, and can choose the wrong order."], "values": {"surface_energy_J_per_m2": 1.4, "work_function_eV": 2.12, "tensile_surface_stress_averaged_over_directions_N_per_m": 0.8, "outer_atoms_move_out_from_slab_middle_A": {"La": -0.39}, "moment_within_spheres_of_topmost_atoms_μB": {"Mn": 3.56, "Ni": 0.1}, "their_moment_within_spheres_in_the_crystal_μB": {"Mn": 3.65, "Ni": 0.32}}, "structure": {"cell": {"a": 4.207, "c": 10.397}, "sites": [["La", "2a", 0, 0, 0], ["Mn", "2c", 0, 0.5, 0.25], ["Ni", "2d", 0, 0.5, 0.75], ["Ge", "4e", 0, 0, 0.3743]], "relaxed_in": "r²SCAN", "starting_structure": "a calculated one from the Alexandria database", "slab": {"atoms": 20, "thickness_A": 10.4, "surface_cell": {"a": 5.95, "b": 5.95, "gamma": 90.0}}}, "ground_state": {"method": "r²SCAN", "program": "dft", "energy_above_hull_meV_per_atom": 19, "magnetic_order": "ferromagnetic"}, "notes_on_the_results": {"notes": ["Another cut of this face gives 1.36 J/m², as the mean of its two sides."]}, "run_times": {"this_property": ["The learned potential PET-OMat, first guess at the structure, which DFT may not use (5 atoms): 8 s on 4 vCPUs (AMD EPYC).", "The learned potential PET-OMat, screening and relaxations of candidate slabs, 3 runs (at most 96 atoms): from 36 s (1 face) to 2.9 min (13 faces) on 16 vCPUs, summing to 4.2 min.", "r²SCAN relaxation in a fixed cell, 6 runs (spin-polarised, cell with vacuum): from 60 s (10 atoms, 81 k-points, 5 steps) to 8.2 min (40 atoms, 25 k-points, 5 steps) on 16 vCPUs, summing to 17 min.", "r²SCAN single point, 11 runs (spin-polarised): from 43 s (10 atoms, 169 k-points, cell with vacuum) to 9.2 min (40 atoms, 49 k-points, cell with vacuum) on 16 vCPUs (Intel Xeon), summing to 35 min.", "r²SCAN single point (5 atoms, 13×13×13 k-mesh, spin-polarised): 71 s on 4 vCPUs (Intel Xeon).", "Together these used 15 vCPU-hours.", "These runs were for 6 cuts of its faces together."]}}